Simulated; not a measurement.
{"series": "Ions by the loss of O from Ta(O)Meₙ, in the gas", "what_changes": "the number of Me ligands, n", "about": "These values are gathered from the members' own records, and the series may have further members that aren't given here. A pair of members is compared in the methods that have both. The methods disagree on it if two put it in opposite orders, each by more than any stated margin, and it's otherwise too close to tell if one is within that margin. Signs are counted likewise. A percentage is null where the mean size is within the margin. Agreement between methods doesn't show that they're right.", "quantities": [{"quantity": "the threshold at 0 K of dissociative attachment, with the electron on what is lost, in eV", "methods_and_checks": ["A threshold is the least energy that an electron has to bring for the parts at rest, with no barrier or resonance calculated, and a negative one means that the step gives out energy. Single points in PySCF, in a triple-zeta basis with diffuse functions (quadruple zeta for CCSD(T)), on ωB97X-D3(BJ) structures, with a shared spin–orbit shift and, unless the value is vertical, zero-point energy. A member may never have been made. Each ion has the lowest form that any start reached. Other isomers weren't searched for, and may lie lower. Thresholds of attachment aren't checked against measurements."], "members": [{"member": "e⁻ + TaO → Ta + O⁻", "note": "ωB97M-V is 0.38 eV from CCSD(T) for this value, so the main value is unsure. The spin–orbit shift, which is only rough for a transition metal's ions, is 0.18 eV for this value. Its own record has more doubts.", "ωB97M-V": 6.21, "PBE0-D3(BJ)": 6.39, "r²SCAN-D4": 6.66, "B2GP-PLYP-D3(BJ)": 6.68, "CCSD(T)": 6.59}, {"member": "e⁻ + Ta(O)Me → TaMe + O⁻", "note": "In ωB97M-V, Ta(O)Me is a mixture of spins (⟨S²⟩ is 0.50, against 0.00 for a pure singlet), and no energy is corrected for that.", "ωB97M-V": 6.34, "PBE0-D3(BJ)": 6.61, "r²SCAN-D4": 6.9, "B2GP-PLYP-D3(BJ)": 6.75, "CCSD(T)": 6.63}, {"member": "e⁻ + Ta(O)Me2 → TaMe2 + O⁻", "note": "In the reference determinant of CCSD(T), TaMe2 is a mixture of spins (⟨S²⟩ is 1.10, against 0.75 for a pure doublet), which makes CCSD(T) and B2GP-PLYP-D3(BJ) less sure.", "ωB97M-V": 6.66, "PBE0-D3(BJ)": 6.83, "r²SCAN-D4": 6.93, "B2GP-PLYP-D3(BJ)": 7.09, "CCSD(T)": 6.96}, {"member": "e⁻ + Ta(O)Me3 → TaMe3 + O⁻", "note": "The triplet of TaMe3 lies too close to its singlet to be sure of its spin. In ωB97M-V, TaMe3 is a mixture of spins (⟨S²⟩ is 0.27, against 0.00 for a pure singlet), and no energy is corrected for that.", "ωB97M-V": 7.07, "PBE0-D3(BJ)": 7.16, "r²SCAN-D4": 7.26, "B2GP-PLYP-D3(BJ)": 7.46, "CCSD(T)": 7.33}], "agreement": {"margin": 0.05, "all methods": {"on_each_member's_sign": {"agree": 4, "disagree": 0}, "on_each_pair's_order": {"agree": 4, "disagree": 0, "too_close_to_tell": 2}}, "PBE0-D3(BJ) against ωB97M-V": {"on_each_member's_sign": {"agree": 4, "disagree": 0}, "on_each_pair's_order": {"agree": 6, "disagree": 0}, "mean_difference": 0.177, "mean_absolute_difference_as_percent_of_the_mean_size": 2.7, "mean_absolute_difference_in_changes_between_members_as_percent_of_their_mean_size": 19.0}, "r²SCAN-D4 against ωB97M-V": {"on_each_member's_sign": {"agree": 4, "disagree": 0}, "on_each_pair's_order": {"agree": 5, "disagree": 0, "too_close_to_tell": 1}, "mean_difference": 0.367, "mean_absolute_difference_as_percent_of_the_mean_size": 5.6, "mean_absolute_difference_in_changes_between_members_as_percent_of_their_mean_size": 44.5}, "B2GP-PLYP-D3(BJ) against ωB97M-V": {"on_each_member's_sign": {"agree": 4, "disagree": 0}, "on_each_pair's_order": {"agree": 6, "disagree": 0}, "mean_difference": 0.425, "mean_absolute_difference_as_percent_of_the_mean_size": 6.5, "mean_absolute_difference_in_changes_between_members_as_percent_of_their_mean_size": 9.0}, "CCSD(T) against ωB97M-V": {"on_each_member's_sign": {"agree": 4, "disagree": 0}, "on_each_pair's_order": {"agree": 5, "disagree": 0, "too_close_to_tell": 1}, "mean_difference": 0.307, "mean_absolute_difference_as_percent_of_the_mean_size": 4.7, "mean_absolute_difference_in_changes_between_members_as_percent_of_their_mean_size": 12.8}}}, {"quantity": "the threshold at 0 K of dissociative ionisation, in eV", "methods_and_checks": ["A threshold is the least energy that an electron has to bring for the parts at rest, with no barrier or resonance calculated, and a negative one means that the step gives out energy. Single points in PySCF, in a triple-zeta basis with diffuse functions (quadruple zeta for CCSD(T)), on ωB97X-D3(BJ) structures, with a shared spin–orbit shift and, unless the value is vertical, zero-point energy. A member may never have been made. Each ion has the lowest form that any start reached. Other isomers weren't searched for, and may lie lower. The check that follows covers only the members that are marked as within it. On 16 measured thresholds of dissociative ionisation (of halomethanes, three hydrides and three carbonyls), ωB97M-V is off by a mean of 0.25 eV (2.1%), which passes the limit of 3% that was set beforehand, as do its trends."], "members": [{"member": "e⁻ + TaO → Ta⁺ + O + 2 e⁻", "note": "CCSD(T) is unsure, since its triples move it by 0.81 eV for this value. One determinant may give only part of the spin–orbit lowering of the free Ta⁺, so thresholds that produce it may be too high.", "ωB97M-V": 15.39, "PBE0-D3(BJ)": 15.16, "r²SCAN-D4": 15.4, "B2GP-PLYP-D3(BJ)": 15.67, "CCSD(T)": 15.62}, {"member": "e⁻ + Ta(O)Me → TaMe⁺ + O + 2 e⁻", "note": "CCSD(T) is unsure, since its triples move it by 0.68 eV for this value. In ωB97M-V, Ta(O)Me is a mixture of spins (⟨S²⟩ is 0.50, against 0.00 for a pure singlet), and no energy is corrected for that.", "ωB97M-V": 14.81, "PBE0-D3(BJ)": 14.67, "r²SCAN-D4": 14.97, "B2GP-PLYP-D3(BJ)": 15.01, "CCSD(T)": 15.02}, {"member": "e⁻ + Ta(O)Me2 → TaMe2⁺ + O + 2 e⁻", "ωB97M-V": 14.78, "PBE0-D3(BJ)": 14.66, "r²SCAN-D4": 14.92, "B2GP-PLYP-D3(BJ)": 14.99, "CCSD(T)": 15.02}, {"member": "e⁻ + Ta(O)Me3 → TaMe3⁺ + O + 2 e⁻", "ωB97M-V": 14.76, "PBE0-D3(BJ)": 14.58, "r²SCAN-D4": 14.8, "B2GP-PLYP-D3(BJ)": 14.96, "CCSD(T)": 15.0}], "agreement": {"margin": 0.05, "all methods": {"on_each_member's_sign": {"agree": 4, "disagree": 0}, "on_each_pair's_order": {"agree": 3, "disagree": 0, "too_close_to_tell": 3}}, "PBE0-D3(BJ) against ωB97M-V": {"on_each_member's_sign": {"agree": 4, "disagree": 0}, "on_each_pair's_order": {"agree": 3, "disagree": 0, "too_close_to_tell": 3}, "mean_difference": -0.167, "mean_absolute_difference_as_percent_of_the_mean_size": 1.1, "mean_absolute_difference_in_changes_between_members_as_percent_of_their_mean_size": 19.3}, "r²SCAN-D4 against ωB97M-V": {"on_each_member's_sign": {"agree": 4, "disagree": 0}, "on_each_pair's_order": {"agree": 3, "disagree": 0, "too_close_to_tell": 3}, "mean_difference": 0.0875, "mean_absolute_difference_as_percent_of_the_mean_size": 0.6, "mean_absolute_difference_in_changes_between_members_as_percent_of_their_mean_size": 28.6}, "B2GP-PLYP-D3(BJ) against ωB97M-V": {"on_each_member's_sign": {"agree": 4, "disagree": 0}, "on_each_pair's_order": {"agree": 3, "disagree": 0, "too_close_to_tell": 3}, "mean_difference": 0.223, "mean_absolute_difference_as_percent_of_the_mean_size": 1.5, "mean_absolute_difference_in_changes_between_members_as_percent_of_their_mean_size": 13.0}, "CCSD(T) against ωB97M-V": {"on_each_member's_sign": {"agree": 4, "disagree": 0}, "on_each_pair's_order": {"agree": 3, "disagree": 0, "too_close_to_tell": 3}, "mean_difference": 0.23, "mean_absolute_difference_as_percent_of_the_mean_size": 1.5, "mean_absolute_difference_in_changes_between_members_as_percent_of_their_mean_size": 5.2}}}, {"quantity": "the threshold at 0 K of dissociative attachment, with the electron on what remains, in eV", "methods_and_checks": ["A threshold is the least energy that an electron has to bring for the parts at rest, with no barrier or resonance calculated, and a negative one means that the step gives out energy. Single points in PySCF, in a triple-zeta basis with diffuse functions (quadruple zeta for CCSD(T)), on ωB97X-D3(BJ) structures, with a shared spin–orbit shift and, unless the value is vertical, zero-point energy. A member may never have been made. Each ion has the lowest form that any start reached. Other isomers weren't searched for, and may lie lower. Thresholds of attachment aren't checked against measurements."], "members": [{"member": "e⁻ + TaO → Ta⁻ + O", "note": "The spin–orbit shift, which is only rough for a transition metal's ions, is 0.13 eV for this value. One determinant may give only part of the spin–orbit lowering of the free Ta⁻, so thresholds that produce it may be too high.", "ωB97M-V": 7.9, "PBE0-D3(BJ)": 7.62, "r²SCAN-D4": 7.93, "B2GP-PLYP-D3(BJ)": 8.26, "CCSD(T)": 8.01}, {"member": "e⁻ + Ta(O)Me → TaMe⁻ + O", "note": "In ωB97M-V, Ta(O)Me is a mixture of spins (⟨S²⟩ is 0.50, against 0.00 for a pure singlet), and no energy is corrected for that.", "ωB97M-V": 7.32, "PBE0-D3(BJ)": 7.3, "r²SCAN-D4": 7.64, "B2GP-PLYP-D3(BJ)": 7.68, "CCSD(T)": 7.39}, {"member": "e⁻ + Ta(O)Me2 → TaMe2⁻ + O", "note": "The methods disagree on the spin of TaMe2⁻: the singlet is lower in r²SCAN-D4, by up to 0.03 eV. The relaxed TaMe2⁻ is taken as the triplet in every method. In the reference determinant of B2GP-PLYP-D3(BJ), TaMe2⁻ is a mixture of spins (⟨S²⟩ is 2.25, against 2.00 for a pure triplet), which makes B2GP-PLYP-D3(BJ) less sure.", "ωB97M-V": 7.68, "PBE0-D3(BJ)": 7.76, "r²SCAN-D4": 8.13, "B2GP-PLYP-D3(BJ)": 8.03, "CCSD(T)": 7.72}, {"member": "e⁻ + Ta(O)Me3 → TaMe3⁻ + O", "note": "The methods disagree on the spin of TaMe3⁻: the quartet is lower in PBE0-D3(BJ) and r²SCAN-D4, by up to 0.04 eV. The relaxed TaMe3⁻ is taken as the doublet in every method. In the reference determinant of B2GP-PLYP-D3(BJ), TaMe3⁻ is a mixture of spins (⟨S²⟩ is 1.17, against 0.75 for a pure doublet), which makes B2GP-PLYP-D3(BJ) less sure.", "ωB97M-V": 8.32, "PBE0-D3(BJ)": 8.29, "r²SCAN-D4": 8.55, "B2GP-PLYP-D3(BJ)": 8.64, "CCSD(T)": 8.27}], "agreement": {"margin": 0.05, "all methods": {"on_each_member's_sign": {"agree": 4, "disagree": 0}, "on_each_pair's_order": {"agree": 5, "disagree": 1}}, "PBE0-D3(BJ) against ωB97M-V": {"on_each_member's_sign": {"agree": 4, "disagree": 0}, "on_each_pair's_order": {"agree": 5, "disagree": 1}, "mean_difference": -0.0625, "mean_absolute_difference_as_percent_of_the_mean_size": 1.3, "mean_absolute_difference_in_changes_between_members_as_percent_of_their_mean_size": 33.9}, "r²SCAN-D4 against ωB97M-V": {"on_each_member's_sign": {"agree": 4, "disagree": 0}, "on_each_pair's_order": {"agree": 5, "disagree": 1}, "mean_difference": 0.258, "mean_absolute_difference_as_percent_of_the_mean_size": 3.3, "mean_absolute_difference_in_changes_between_members_as_percent_of_their_mean_size": 41.9}, "B2GP-PLYP-D3(BJ) against ωB97M-V": {"on_each_member's_sign": {"agree": 4, "disagree": 0}, "on_each_pair's_order": {"agree": 6, "disagree": 0}, "mean_difference": 0.347, "mean_absolute_difference_as_percent_of_the_mean_size": 4.5, "mean_absolute_difference_in_changes_between_members_as_percent_of_their_mean_size": 4.0}, "CCSD(T) against ωB97M-V": {"on_each_member's_sign": {"agree": 4, "disagree": 0}, "on_each_pair's_order": {"agree": 6, "disagree": 0}, "mean_difference": 0.0425, "mean_absolute_difference_as_percent_of_the_mean_size": 0.9, "mean_absolute_difference_in_changes_between_members_as_percent_of_their_mean_size": 15.8}}}]}